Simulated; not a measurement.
{"formula": "Bi3AuO6", "space_group": "Cmc2_1", "property": "orbital make-up of the electronic states", "method": {"name": "r²SCAN, with Löwdin's projections of the states", "program": "our DFT code", "known_error": "In our tests on 61 crystals, our DFT code and VASP agreed within 0.05 eV on a centre and 1 point on a share nine times in ten, but another choice of orbitals often changes a share by 10 to 60% of itself, and typically moves a centre by 0.1 eV, or by 0.3 for an early metal's d and 0.7 for a metal's p."}, "notes": ["Our DFT code projects the states on free atoms' orbitals, made orthogonal by Löwdin's method, and our own script averages over energy, so counts and shares are approximate.", "A shell's centre is the mean energy of the middle 80% of its filled states, over all its element's atoms, and its marks are the means around their 10% and 90% points. Its count includes its share of the bonds, so a formally empty shell has one too.", "What a shell has below the lowest energy that is counted, as in the 2s bands of N, O and F, is left out, so its count can be short.", "Energies are from the valence-band top, and states are counted down to −12 eV, or −17 for Bi 6s. A shell may have gaps between its marks, so its centre is a mean and needn't be a level. Weight in a distant band can pull a mark far out, and the centre too.", "The shares of the highest filled and the lowest empty state are means over any states that are degenerate with them. Those within 0.3 eV can differ, since a flatter band nearby can outweigh that state.", "The rest of the states lies in shells that aren't named, such as most elements' outer s, or in no orbital, as between the atoms. Most metals' empty p shells aren't projected on, so their neighbours' counts and shares take in part of that weight.", "These states are calculated without spin–orbit coupling, which would split Au 5d and Bi 6p.", "The remaining notes are on the crystal's structure and ground state.", "In our tests on compounds of Rh, Ir, Pd, Pt or Au with oxygen or a halogen, the gap in r²SCAN was typically 30 to 50% narrower than HSE06's, which may itself be too wide."], "structure": {"cell": {"a": 8.68, "b": 13.442, "c": 5.573}, "sites": [["Bi", "4a", 0, 0.0918, 0], ["Bi", "8b", 0.2322, 0.3791, 0.049], ["Au", "4a", 0, 0.3051, 0.4354], ["O", "4a", 0, 0.1695, 0.5883], ["O", "4a", 0, 0.4269, 0.2337], ["O", "8b", 0.1529, 0.0049, 0.7595], ["O", "8b", 0.2309, 0.3059, 0.4092]], "relaxed_in": "r²SCAN", "starting_structure": "a calculated one from the Alexandria database"}, "values": {"filled_shells": {"Bi 6s": {"electrons_per_atom": 1.8, "centre_eV": -8.7, "lower_mark_eV": -10.4, "upper_mark_eV": -1.7}, "Bi 6p": {"electrons_per_atom": 1.4, "centre_eV": -3.77, "lower_mark_eV": -5.9, "upper_mark_eV": -1.4}, "Au 5d": {"electrons_per_atom": 8.8, "centre_eV": -4.27, "lower_mark_eV": -6.2, "upper_mark_eV": -1.2}, "O 2p": {"electrons_per_atom": 5.0, "centre_eV": -2.9, "lower_mark_eV": -6.2, "upper_mark_eV": -0.7}}, "shares_within_0.3_eV_of_the_valence_band_top_percent": {"O 2p": 72, "Au 5d": 13, "Bi 6s": 9, "Bi 6p": 5, "the rest": 2}, "shares_within_0.3_eV_of_the_conduction_band_bottom_percent": {"O 2p": 37, "Au 5d": 28, "Bi 6p": 23, "Bi 6s": 2, "the rest": 10}, "shares_of_the_highest_filled_state_percent": {"O 2p": 67, "Au 5d": 16, "Bi 6s": 9, "Bi 6p": 6, "the rest": 2}, "shares_of_the_lowest_empty_state_percent": {"Bi 6p": 31, "O 2p": 27, "Au 5d": 27, "Bi 6s": 3, "the rest": 12}}, "ground_state": {"method": "r²SCAN", "program": "our DFT code", "energy_above_hull_meV_per_atom": 54, "magnetic_order": "none"}, "run_times": {"this_property": ["Our DFT code, r²SCAN single point with density of states (20 atoms, 80 k-points, 640-point k-mesh for the density of states): 56 s on 16 vCPUs (AMD EPYC)."]}}